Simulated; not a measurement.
{"formula": "ZnGeO3", "space_group": "R-3", "property": "point defect", "of": {"defect": "Er on Zn's site"}, "method": {"name": "r²SCAN supercell at one k-point, searched from several starting structures in PBEsol, corrected for its size, and set against HSE06's band edges, with the 4f electrons of Er held in the core, as many as Er³⁺ has", "program": "VASP 6.6.1, with our DFT code for the band edges and the permittivity, and pydefect 0.10.1 for the correction", "known_error": "This sort of defect wasn't checked systematically, but donors' levels deeper than 0.1 eV were 0.4 eV from measured ones on average, and anion vacancies' 0.6 eV; any level at which the 4f shell of Er gains or loses an electron is missing, and so is any charge that needs one; formation energies were 0.5 eV off for Schottky and Frenkel pairs, nearly all in halides, and a like calculation of neutral oxygen vacancies was 0.8 eV off."}, "notes": ["Charges from +1 to −1 were calculated, in a supercell of 80 atoms whose images lie 9.9 Å apart. There, at one mean-value k-point, away from Γ, VASP relaxed nine defect structures with PBEsol, and then, with r²SCAN, the best at each charge that the defect held. A relaxation stops, often at its first step in the second functional, once it is predicted to gain under 4 meV more in the first or 8 meV in the second, and that gain is counted. One that runs out of steps may have up to 50 meV left. The size correction (after Kumagai and Oba) uses a static permittivity of 11.9 to 18.6 by axis.", "The remaining notes are on the crystal's structure and ground state.", "The gap in r²SCAN is typically 20 to 30% too narrow, by our tests."], "caution": "Some of these results are doubtful; see the notes after them.", "structure": {"cell": {"a": 4.966, "c": 13.852}, "sites": [["Zn", "6c", 0, 0, 0.1326], ["Ge", "6c", 0, 0, 0.3437], ["O", "18f", 0.015, 0.3765, 0.9237]], "relaxed_in": "r²SCAN", "starting_structure": "a calculated one from the Materials Project"}, "values": {"host_band_gap_eV": 4.42, "stable_charges": [1, 0], "transition_levels": [{"charges": "+1/0", "above_valence_band_eV": 4.4, "below_conduction_band_eV": 0.02, "kind": "shallow donor"}], "formation_energy_with_fermi_level_at_valence_band_top_eV": {"+1": -2.17, "0": 2.23}, "formation_energy_with_fermi_level_in_mid_gap_eV": 0.04, "growth_for_these_energies": {"favours_the_defect": "most", "chemical_potentials_from_elements_at_0_K_eV": {"Er": -6.41, "Zn": -0.68}, "in_equilibrium_with": ["the phases into which the crystal would decompose, in its place", "elemental Ge", "solid Zn₂GeO₄ from Alexandria", "solid Er₂Ge₂O₇ (structure by analogy)"]}}, "ground_state": {"method": "r²SCAN", "program": "our DFT code", "energy_above_hull_meV_per_atom": 16, "magnetic_order": "none"}, "notes_on_the_results": {"notes": ["Aligned by the mean electrostatic potential, HSE06's valence-band top lies 0.91 eV below r²SCAN's, and its conduction-band bottom 0.33 eV above r²SCAN's, whose gap is 3.18 eV with the supercell's settings. Unless it is said below, a deep level stays put while those edges move, so its depth changes by that edge's shift.", "The level (+1/0) is shallow: no deeper state of its electron was found by a search that began in PBEsol, and a hydrogen-like model with a calculated band mass of 0.26 free-electron masses binds it by roughly 0.019 eV.", "At a charge of +1, it has 6 O at 2.12 to 2.29 Å, where Zn had 6 O at 1.99 to 2.30 Å.", "These energies put the crystal 16 meV per atom above its competing phases of other formulas, which is within the functional's error, so it is taken as level with them, which narrows the chemical potentials' range or fixes them.", "The 4f electrons of Er are held in the core, so any band edge, level or trapping that they would bring is left out. At a charge of −1 the extra electrons spread widely from each of the search's usual starting structures that settled in PBEsol, whose conduction band lies too low. So four distorted starting structures were relaxed again at a k-point where that band lies 0.86 eV higher. The lowest structure that kept those electrons localised was relaxed in r²SCAN at the usual k-point, and kept them there too.", "With the Fermi level at the valence-band top, the formation energy is 8.09 eV at a charge of −1. By these runs that charge is never stable, and in a larger cell the defect may not keep it.", "O₂ is taken as no richer than at 1000 K and 1 bar, and all else is at 0 K. With the Fermi level less than 2.17 eV above the valence-band top its energy is below zero, so it would form until it had pushed the Fermi level back.", "Only the nearest neighbours are listed, so longer bonds may be left out. HSE06 often makes so wide a gap too narrow, by a few tenths of an eV or, in the widest, by over 2 eV, so levels may lie further from one edge or both than is given, and one just inside the true gap may be missed. The edges' error also passes into the formation energies of charged states, and of those with a shallow or localised carrier.", "The remaining notes are on the crystal's structure and ground state.", "Learned potentials relaxed some other structures of this formula and put them higher, and DFT didn't calculate them, so one may still be lower."]}, "run_times": {"this_property": ["Our DFT code, r²SCAN single point (10 atoms, 98 k-points): 5 s on 4 vCPUs (Intel Xeon 6975P-C).", "Our DFT code, HSE06 single point with band energies (10 atoms, 4×4×4 k-mesh, bands at 1 k-point): 23 s on 16 vCPUs (AMD EPYC).", "Our DFT code, r²SCAN single point with band energies (10 atoms, 6×6×6 k-mesh, bands at 4 k-points): 7 s on 4 vCPUs (Intel Xeon Platinum 8175M).", "Our DFT code, r²SCAN DFPT Γ-point phonons, permittivity and Born charges with their ground state (10 atoms, 98 k-points, further k-points of its own for the field's response): 24 s on 4 vCPUs (AMD EPYC).", "pydefect, finite-size charge corrections, 11 runs: 2 to 4 s each on 4 vCPUs (AMD EPYC), summing to 31 s.", "Its runs, timed or not, include those on the perfect crystal, and any on an element, but not those behind its hull of competing phases."]}}